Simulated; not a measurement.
{"formula": "Rb3Hg2F7", "space_group": "I4/mmm", "property": "relaxed structure and formation energy", "method": {"name": "r²SCAN", "program": "dft", "known_error": "On oxides and halides in our tests, it missed measured formation enthalpies by 0.07 eV per atom and volumes by 1% on average. Its competing phases and elements may have used any of our builds. Put on one zero, their energies agreed within 0.13 meV per atom in nine of ten, but about one magnetic run in fifty ended in another state."}, "notes": ["A learned potential took the relaxation's first steps, and DFT finished it. No distortion of lower symmetry was looked for, except any that an order of spins or orbitals brings, so the crystal may be unstable against one.", "The values with spin–orbit coupling rest on a further run, with no atom moved. All the others leave it out.", "The hull is built from a list of measured and predicted phases of these elements, in the same method. Most of those were relaxed by a learned potential and then loosely by DFT, which in a few left the potential's cell as it was.", "A label such as Rb1 counts that element's sites, in the structure's order.", "The formation energy is relative to bcc Rb, solid Hg and F₂ molecules.", "Our list of phases has no other structure of this formula, so none was compared.", "The gap of a halide in r²SCAN is typically 25 to 35% too narrow, by our tests.", "With spin–orbit coupling a gap in r²SCAN is usually too narrow, so it needn't be nearer the real one than the gap without."], "structure": {"cell": {"a": 4.569, "c": 22.638}, "sites": [["Rb", "2a", 0, 0, 0], ["Rb", "4e", 0, 0, 0.1817], ["Hg", "4e", 0, 0, 0.3999], ["F", "2b", 0, 0, 0.5], ["F", "4e", 0, 0, 0.3011], ["F", "8g", 0, 0.5, 0.0961]], "relaxed_in": "r²SCAN", "before_relaxation": {"source": "a calculated one, made by putting other elements into a structure from the Materials Project or the Crystallography Open Database and relaxing it with the learned potential PET-OMat", "space_group": "I4/mmm", "cell": {"a": 4.669, "c": 22.967}, "sites": [["Rb", "2a", 0, 0, 0], ["Rb", "4e", 0, 0, 0.1822], ["Hg", "4e", 0, 0, 0.3997], ["F", "2b", 0, 0, 0.5], ["F", "4e", 0, 0, 0.301], ["F", "8g", 0, 0.5, 0.0968]]}}, "values": {"formation_energy_eV_per_atom": -2.291, "energy_above_hull_meV_per_atom": 4, "cohesive_energy_eV_per_atom": 3.07, "band_gap_eV": 1.81, "gap_is_direct": false, "least_direct_gap_eV": 3.41, "density_g_per_cm3": 5.56, "volume_Å3_per_atom": 19.69, "magnetic_order": "none", "formation_energy_with_spin_orbit_eV_per_atom": -2.282, "band_gap_with_spin_orbit_eV": 1.69, "least_direct_gap_with_spin_orbit_eV": 3.28, "dimensions_of_bonding": 3, "is_polar": false, "nearest_neighbours_Å": {"Hg–F": 2.24, "Rb–F": 2.7}, "neighbours": {"Rb1": "12 F (8 at 3.15 and 4 at 3.23 Å) [RbF₁₂ cuboctahedron]", "Rb2": "9 F (1 at 2.70, 4 at 3.00 and 4 at 3.25 Å)", "Hg": "6 F (1 at 2.24, 1 at 2.27 and 4 at 2.29 Å) [HgF₆ octahedron]", "F1": "2 Hg at 2.27 Å (180° apart) and 4 Rb at 3.23 Å", "F2": "1 Hg at 2.24 Å and 5 Rb (1 at 2.70 and 4 at 3.25 Å)", "F3": "2 Hg at 2.29 Å (175° apart) and 4 Rb (2 at 3.00 and 2 at 3.15 Å)"}, "shortest_distances_of_other_pairs_Å": {"Rb–Hg": 3.72}, "lowest_mixture_of_other_formulas": [{"formula": "RbHgF3", "space_group": "Pnma", "share_of_atoms": 0.694, "formation_energy_eV_per_atom": -2.174, "structure_is_by_analogy": true}, {"formula": "Rb4HgF6", "space_group": "R-3c", "share_of_atoms": 0.306, "formation_energy_eV_per_atom": -2.569, "structure_is_from": "Alexandria"}], "energy_above_that_mixture_meV_per_atom": 4}, "notes_on_the_results": {"notes": ["Through its 6 F, Hg shares corners with 5 Hg (Hg–F–Hg 175 to 180°). That count leaves out Rb.", "The RbHgF₃ in the mixture lies 11 meV per atom below a measured form, which is in space group Pm-3m (COD 1527534).", "The relaxed crystal is itself among the listed phases, one from Alexandria.", "No moments survive from a start with parallel spins.", "The band gap is indirect, from the zone-boundary point k = (0.5, 0.5, 0.5) to Γ. The least direct gap lies at a point near k = (0.18, 0, 0). Here k is in the reciprocal axes of the conventional cell."]}, "run_times": {"relaxation_and_ground_state": ["r²SCAN single point, 3 runs (12 atoms): from 5 s (25 k-points) to 15 s (243 k-points) on 4 vCPUs (Intel Xeon), summing to 34 s.", "r²SCAN relaxation (12 atoms, 49 k-points, 6 steps): 12 s on 4 vCPUs (Intel Xeon).", "r²SCAN single point with band energies, 4 runs (12 atoms, 49 k-points): from 8 s (bands at 15 k-points) to 14 s (bands at 30 k-points) on 4 vCPUs (Intel Xeon), summing to 45 s.", "r²SCAN+SOC single point with band energies, 2 runs (12 atoms, 25 k-points): 5 s (bands at 11 k-points) and 6 s (with a search for the band edges over many further k-points) on 16 vCPUs (AMD EPYC).", "Together these used 9.0 vCPU-minutes."]}}